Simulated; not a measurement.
{"formula": "Ni15ZnSn4", "space_group": "P4/mmm", "property": "Bader charges", "method": {"name": "r²SCAN, with Bader's analysis of the density", "program": "our DFT code", "known_error": "In our tests on over 100 crystals, our DFT code's and VASP's mean charges of an element differed by 0.01 e in the median, and by about 0.3 e at most, in perchlorates, where our DFT code's match a calculation with all the electrons."}, "notes": ["Sites are numbered by element in the order of the structure's list, and are given only where an element's atoms differ by 0.05 e or more.", "A Bader charge is not an oxidation state: in a salt it's usually smaller, and in an alloy it also counts how the atoms share the space.", "Our own script averages the atoms' charges, and gives any maximum of the density on a bond between two like atoms of a non-metal or metalloid to those atoms.", "Electrons between the atoms, as in an electride, count as an atom's unless the density has a maximum there.", "The values leave out spin–orbit coupling.", "The remaining notes are on the crystal's structure and ground state.", "r²SCAN can give a metal moments that are too large, or that the real one lacks, and can choose the wrong order."], "caution": "The crystal's structure or ground state is in some doubt; see the notes after the results.", "structure": {"cell": {"a": 3.674, "c": 18.152}, "sites": [["Ni", "1a", 0, 0, 0], ["Ni", "2e", 0, 0.5, 0.5], ["Ni", "2g", 0, 0, 0.1953], ["Ni", "2g", 0, 0, 0.3982], ["Ni", "4i", 0, 0.5, 0.0914], ["Ni", "4i", 0, 0.5, 0.2958], ["Zn", "1c", 0.5, 0.5, 0], ["Sn", "2h", 0.5, 0.5, 0.1928], ["Sn", "2h", 0.5, 0.5, 0.3978]], "relaxed_in": "r²SCAN", "starting_structure": "a calculated one from the Alexandria database"}, "values": {"mean_charges_e": {"Ni": -0.17, "Zn": 0.31, "Sn": 0.58}, "charges_of_unlike_sites_e": {"Ni1": -0.07, "Ni2": -0.19, "Ni3": -0.2, "Ni4": -0.2, "Ni5": -0.15, "Ni6": -0.19}, "mean_basin_volumes_Å3": {"Ni": 11.7, "Zn": 10.6, "Sn": 14.7}}, "ground_state": {"method": "r²SCAN", "program": "our DFT code", "energy_above_hull_meV_per_atom": 14, "magnetic_order": "ferromagnetic", "kind_of_order_is_decided_in_this_method": false}, "notes_on_the_results": {"notes": ["The remaining notes are on the crystal's structure and ground state.", "The magnetic order is undecided, since the lowest states are too close to rank with confidence."]}, "run_times": {"this_property": ["Our DFT code, r²SCAN single point with Bader charges (20 atoms, 900 k-points, spin-polarised): 4.1 min on 16 vCPUs (Intel Xeon)."]}}